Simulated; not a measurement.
{"formula": "Sc4SbN3", "space_group": "P6_3/mmc", "property": "Bader charges", "method": {"name": "r²SCAN, with Bader's analysis of the density", "program": "our DFT code", "known_error": "In our tests on over 100 crystals, our DFT code's and VASP's mean charges of an element differed by 0.01 e in the median, and by about 0.3 e at most, in perchlorates, where our DFT code's match a calculation with all the electrons."}, "notes": ["Sites are numbered by element in the order of the structure's list, and are given only where an element's atoms differ by 0.05 e or more.", "A Bader charge is not an oxidation state: in a salt it's usually smaller, and in an alloy it also counts how the atoms share the space.", "Our own script averages the atoms' charges, and gives any maximum of the density on a bond between two like atoms of a non-metal or metalloid to those atoms.", "Electrons between the atoms, as in an electride, count as an atom's unless the density has a maximum there.", "The values leave out spin–orbit coupling."], "values": {"mean_charges_e": {"Sc": 1.73, "Sb": -1.07, "N": -1.95}, "charges_of_unlike_sites_e": {"Sc1": 1.65, "Sc2": 1.8}, "mean_basin_volumes_Å3": {"Sc": 9.7, "Sb": 29.2, "N": 14.8}}, "structure": {"cell": {"a": 3.267, "c": 24.265}, "sites": [["Sc", "4e", 0, 0, 0.1533], ["Sc", "4f", "1/3", "2/3", 0.0511], ["Sb", "2c", "1/3", "2/3", 0.25], ["N", "2a", 0, 0, 0], ["N", "4f", "1/3", "2/3", 0.6085]], "relaxed_in": "r²SCAN", "starting_structure": "a calculated one from the Open Quantum Materials Database"}, "ground_state": {"method": "r²SCAN", "program": "our DFT code", "energy_above_hull_meV_per_atom": 121, "magnetic_order": "none"}, "run_times": {"this_property": ["Our DFT code, r²SCAN single point with Bader charges (16 atoms, 450 k-points): 28 s on 4 vCPUs (AMD EPYC)."]}}